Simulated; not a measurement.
{"formula": "LaCu3", "space_group": "Pnma", "property": "Bader charges", "method": {"name": "r²SCAN, with Bader's analysis of the density", "program": "our DFT code", "known_error": "In our tests on over 100 crystals, our DFT code's and VASP's mean charges of an element differed by 0.01 e in the median, and by about 0.3 e at most, in perchlorates, where our DFT code's match a calculation with all the electrons."}, "notes": ["Sites are numbered by element in the order of the structure's list, and are given only where an element's atoms differ by 0.05 e or more.", "A Bader charge is not an oxidation state: in a salt it's usually smaller, and in an alloy it also counts how the atoms share the space.", "Our own script averages the atoms' charges, and gives any maximum of the density on a bond between two like atoms of a non-metal or metalloid to those atoms.", "Electrons between the atoms, as in an electride, count as an atom's unless the density has a maximum there."], "caution": "The crystal's structure or ground state is in some doubt; see the notes after the results.", "values": {"mean_charges_e": {"La": 1.37, "Cu": -0.46}, "charges_of_unlike_sites_e": {"Cu1": -0.42, "Cu2": -0.47}, "mean_basin_volumes_Å3": {"La": 21.8, "Cu": 16.1}}, "structure": {"cell": {"a": 7.521, "b": 6.791, "c": 5.494}, "sites": [["La", "4c", 0.0454, 0.25, 0.1259], ["Cu", "4c", 0.3709, 0.25, 0.8416], ["Cu", "8d", 0.1584, 0.0632, 0.5808]], "relaxed_in": "r²SCAN", "starting_structure": "a calculated one from the Alexandria database"}, "ground_state": {"method": "r²SCAN", "program": "our DFT code", "energy_above_hull_meV_per_atom": 23, "magnetic_order": "none"}, "notes_on_the_results": {"notes": ["The remaining notes are on the crystal's structure and ground state.", "Learned potentials relaxed some other structures of this formula and put them higher, and DFT didn't calculate them, so one may still be lower."]}, "run_times": {"this_property": ["Our DFT code, r²SCAN single point with Bader charges (16 atoms, 336 k-points): 16 s on 16 vCPUs (AMD EPYC)."]}}